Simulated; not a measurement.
{"formula": "Nb3V(PO4)6", "space_group": "P1", "property": "electronic permittivity and Born charges", "method": {"name": "HSE06 perturbation theory, with the ions held, on the structure from r²SCAN+U (U = 1 eV on V), in its magnetic order", "program": "dft", "known_error": "In our tests of HSE06 on 15 magnetic insulators, beside four in which it gave no value or didn't finish, the electronic permittivity was typically 6% from the measured one, and no crystal's mean error was much over 10%, except in two compounds of Eu, whose values were 20 and 51% too high."}, "notes": ["The indices and the reflectance, at normal incidence, hold well below the gap and above the vibrations, and the polarisability is by Clausius and Mossotti's relation. A single permittivity is a mean over directions, and the single index and the reflectance follow from the mean electronic permittivity. The principal indices are listed lowest first, and the birefringence is their spread.", "Tensors have x along a and y in the plane of a and b, and a Born tensor is that of the atom at its site's listed position, with a row for each direction of the field. An element's sites are numbered in the structure's order.", "The structure's stability wasn't tested in HSE06.", "The remaining notes are on the crystal's structure and ground state.", "In our tests on oxides, the gap in r²SCAN with a U missed measured ones by 0.5 eV on average, and was about as often too wide as too narrow.", "r²SCAN+U can choose the wrong magnetic order, or give one to a crystal that really has none.", "With a U, an order of the d orbitals can distort a crystal far more than it really does."], "caution": "The crystal's structure or ground state is in some doubt; see the notes after the results.", "structure": {"cell": {"a": 8.654, "b": 8.657, "c": 8.932, "alpha": 61.06, "beta": 61.07, "gamma": 60.02}, "sites": [["Nb", "1a", 0, 0, 0], ["Nb", "1a", 0.215, 0.2179, 0.3508], ["Nb", "1a", 0.7167, 0.7195, 0.8455], ["V", "1a", 0.5015, 0.5002, 0.4964], ["P", "1a", 0.1128, 0.3921, 0.6725], ["P", "1a", 0.3263, 0.8846, 0.1798], ["P", "1a", 0.3902, 0.8229, 0.6735], ["P", "1a", 0.6091, 0.3282, 0.1791], ["P", "1a", 0.821, 0.1144, 0.6724], ["P", "1a", 0.8832, 0.6093, 0.1812], ["O", "1a", 0.0587, 0.4291, 0.2041], ["O", "1a", 0.0677, 0.2272, 0.8414], ["O", "1a", 0.1197, 0.3668, 0.5096], ["O", "1a", 0.1433, 0.9394, 0.1466], ["O", "1a", 0.2291, 0.8602, 0.8458], ["O", "1a", 0.2893, 0.4035, 0.65], ["O", "1a", 0.3088, 0.0565, 0.2083], ["O", "1a", 0.3458, 0.7117, 0.3399], ["O", "1a", 0.3597, 0.0059, 0.5132], ["O", "1a", 0.4005, 0.6601, 0.6482], ["O", "1a", 0.4267, 0.3088, 0.2092], ["O", "1a", 0.4909, 0.8618, 0.0052], ["O", "1a", 0.572, 0.7884, 0.6977], ["O", "1a", 0.6063, 0.346, 0.3385], ["O", "1a", 0.6382, 0.4949, 0.0062], ["O", "1a", 0.6525, 0.2885, 0.6553], ["O", "1a", 0.7149, 0.5977, 0.346], ["O", "1a", 0.771, 0.1469, 0.1431], ["O", "1a", 0.7879, 0.9415, 0.6984], ["O", "1a", 0.8548, 0.6422, 0.0096], ["O", "1a", 0.8655, 0.0657, 0.8407], ["O", "1a", 0.9356, 0.773, 0.1461], ["O", "1a", 0.9408, 0.5717, 0.7011], ["O", "1a", 0.9996, 0.127, 0.5076]], "relaxed_in": "r²SCAN+U (U = 1 eV on V)", "starting_structure": "a calculated one from the Materials Project"}, "values": {"electronic_permittivity": 3.16, "refractive_index": 1.78, "principal_refractive_indices": [1.754, 1.786, 1.792], "birefringence": 0.039, "reflectance_below_the_gap": 0.078, "electronic_polarisability_Å3_per_formula_unit": 48.0, "electronic_permittivity_tensor": [[3.21, 0, 0], [0, 3.19, 0], [0, 0, 3.08]], "born_charges_e": [{"site": "Nb1", "mean": 6.97, "tensor": [[7.08, -0.13, 0.03], [0.13, 7.06, -0.04], [-0.03, 0.03, 6.76]]}, {"site": "Nb2", "mean": 7.12, "tensor": [[7.08, 0.48, 0.04], [-0.47, 7.03, -0.05], [-0.05, 0.04, 7.23]]}, {"site": "Nb3", "mean": 7.11, "tensor": [[7.28, 0.05, 0.04], [-0.11, 7.3, -0.03], [-0.03, 0.03, 6.74]]}, {"site": "V", "mean": 4.15, "tensor": [[4.29, 0.16, -0.06], [-0.19, 4.16, 0.03], [-0.04, -0.02, 3.99]]}, {"site": "P1", "mean": 4.83, "tensor": [[4.35, 0.03, -0.34], [0.45, 5.5, 0.3], [-0.83, 0.95, 4.65]]}, {"site": "P2", "mean": 4.79, "tensor": [[4.95, -0.25, 0.13], [0.08, 5.08, 0.87], [1.32, 0.99, 4.33]]}, {"site": "P3", "mean": 4.78, "tensor": [[4.95, -0.93, 0.38], [-0.42, 4.77, 0.21], [1.29, 0.18, 4.64]]}, {"site": "P4", "mean": 4.82, "tensor": [[5.0, -0.04, -0.81], [0.25, 5.11, -0.27], [-1.46, 0.64, 4.35]]}, {"site": "P5", "mean": 4.82, "tensor": [[5.47, 0.13, -0.13], [0.61, 4.34, -0.41], [-0.39, -1.25, 4.63]]}, {"site": "P6", "mean": 4.8, "tensor": [[5.16, -0.14, 0.56], [0.15, 4.9, -0.55], [0.27, -1.67, 4.34]]}, {"site": "O1", "mean": -2.47, "tensor": [[-2.36, 1.57, -0.89], [1.7, -3.2, 1.16], [-1.17, 1.64, -1.86]]}, {"site": "O2", "mean": -2.25, "tensor": [[-1.47, -0.7, 0.83], [-0.91, -2.61, 1.57], [0.91, 1.25, -2.68]]}, {"site": "O3", "mean": -2.28, "tensor": [[-1.44, -0.66, -0.67], [-0.82, -2.58, -1.55], [-0.8, -1.54, -2.82]]}, {"site": "O4", "mean": -2.42, "tensor": [[-4.32, 0.45, -1.43], [0.39, -1.16, 0.08], [-1.79, 0.07, -1.79]]}, {"site": "O5", "mean": -2.24, "tensor": [[-1.64, 1.04, 0.96], [0.79, -2.44, -1.47], [0.61, -1.39, -2.65]]}, {"site": "O6", "mean": -2.03, "tensor": [[-3.33, -0.22, 0.85], [-0.41, -1.29, 0.1], [1.18, -0.01, -1.48]]}, {"site": "O7", "mean": -2.49, "tensor": [[-1.58, -1.28, -0.55], [-1.13, -4.02, -1.37], [-0.83, -1.86, -1.85]]}, {"site": "O8", "mean": -1.82, "tensor": [[-1.37, 0.36, -0.42], [0.34, -1.99, 0.83], [-0.55, 0.72, -2.1]]}, {"site": "O9", "mean": -2.29, "tensor": [[-1.65, 0.97, -1.03], [0.8, -2.39, 1.38], [-0.97, 1.48, -2.84]]}, {"site": "O10", "mean": -1.98, "tensor": [[-1.42, -0.52, -0.28], [-0.82, -2.99, -0.84], [-0.57, -0.92, -1.53]]}, {"site": "O11", "mean": -2.5, "tensor": [[-4.47, -0.52, 1.46], [-0.38, -1.16, 0.19], [2.03, 0.2, -1.85]]}, {"site": "O12", "mean": -2.28, "tensor": [[-1.64, 0.9, 1.0], [0.83, -2.55, -1.76], [0.61, -1.4, -2.64]]}, {"site": "O13", "mean": -2.46, "tensor": [[-4.44, 0.46, -1.46], [0.78, -1.16, 0.26], [-1.72, 0.13, -1.79]]}, {"site": "O14", "mean": -1.84, "tensor": [[-1.53, -0.45, -0.5], [-0.5, -1.81, -0.8], [-0.4, -0.82, -2.17]]}, {"site": "O15", "mean": -2.28, "tensor": [[-1.58, -0.79, 1.0], [-0.84, -2.62, 1.73], [0.9, 1.24, -2.65]]}, {"site": "O16", "mean": -2.01, "tensor": [[-2.14, 1.15, -0.51], [0.93, -2.4, 0.63], [-0.59, 0.99, -1.48]]}, {"site": "O17", "mean": -1.84, "tensor": [[-2.19, 0.14, 0.98], [0.06, -1.22, -0.01], [0.89, 0.1, -2.12]]}, {"site": "O18", "mean": -2.44, "tensor": [[-1.59, 1.2, 0.65], [1.14, -3.94, -1.29], [0.83, -1.61, -1.79]]}, {"site": "O19", "mean": -2.47, "tensor": [[-2.53, -1.86, 0.97], [-1.58, -3.1, 1.15], [0.98, 1.43, -1.8]]}, {"site": "O20", "mean": -2.29, "tensor": [[-3.08, -0.01, -2.03], [-0.06, -1.12, 0.03], [-1.54, 0.17, -2.67]]}, {"site": "O21", "mean": -2.26, "tensor": [[-3.05, 0.03, -1.79], [-0.21, -1.05, -0.08], [-1.54, 0.18, -2.68]]}, {"site": "O22", "mean": -2.44, "tensor": [[-2.34, -1.57, 0.82], [-1.63, -3.17, 1.22], [0.97, 1.52, -1.8]]}, {"site": "O23", "mean": -2.49, "tensor": [[-1.48, 0.99, 0.52], [1.29, -4.2, -1.42], [0.77, -1.58, -1.79]]}, {"site": "O24", "mean": -2.29, "tensor": [[-2.98, -0.04, 1.7], [-0.21, -1.07, 0.21], [1.74, 0.09, -2.82]]}]}, "ground_state": {"method": "r²SCAN+U", "program": "dft", "energy_above_hull_meV_per_atom": 0, "magnetic_order": "ferromagnetic", "kind_of_order_is_decided_in_this_method": false}, "notes_on_the_results": {"notes": ["The remaining notes are on the crystal's structure and ground state.", "The crystal's structure is within 0.1 Å of space group R3.", "The crystal's relaxation began in space group R3 with 34 atoms in the primitive cell, and didn't keep that symmetry.", "The magnetic order is undecided, since the lowest states are too close to rank with confidence. The spins lie 8.7 Å or more apart and hardly couple, so they would be paramagnetic at all but the lowest temperatures."]}, "run_times": {"this_property": ["HSE06 single point (34 atoms, 12 k-points, spin-polarised): 8.8 min on 16 vCPUs (Intel Xeon).", "HSE06 DFPT permittivity and Born charges with their ground state (34 atoms, 12 k-points, further k-points of its own for the field's response, spin-polarised): 19 min on 32 vCPUs (Intel Xeon).", "Together these used 12 vCPU-hours."]}}